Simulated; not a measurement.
{"material": "amorphous Ga₀.₇Si₀.₃O₁.₆₅ on InGaAs₂", "family": "amorphous insulators on silicon, germanium and other cubic channels", "design": {"channel": "InGaAs2", "host": "Ga", "guest": "Si", "share": 0.3, "nitrogen": 0}, "what": "one periodic stack of amorphous Ga₀.₇Si₀.₃O₁.₆₅ and InGaAs₂(001), with two interfaces", "formula": "Ga68In24As40O116Si19", "method": "A stack is periodic, with two abrupt interfaces on InGaAs₂(001), and has no native oxide, interlayer, hydrogen or fixed charge. Both of the channel's faces end in Ga and In. The insulator has just enough extra anions to take the electrons of the faces' cut bonds. The channel is an unstrained, ordered cell of eight atoms, and not a random alloy. The insulator was melted and quenched between the faces by the learned potential PET-MAD, with every mass set to 25 u, under restraints that keep the channel whole, its back bonds free of anions, the anions apart and the film unpolarised. Then r²SCAN relaxed it for up to about eight steps at one k-point, with the channel's inner planes held, and lined up the two sides by the potentials at their atoms. The insulator's edges are medians over 6 cells of the glass alone, which PET-MAD quenched and r²SCAN relaxed. They are from PBE0 with 1/ε∞ of exact exchange, in one snapshot of PET-MAD's zero-point and 300 K vibrations. The channel's edges are HSE06's at r²SCAN's lattice, with the valence edge raised as spin–orbit coupling raises r²SCAN's. The code is our DFT code, but for the channel's lattice and spin–orbit shift and the glass's ε∞, which are VASP's.", "check_against_measurements": {"summary": "This method failed its check, against internal photoemission from one group on 12 channels and photoemission from seven groups on silicon. Between channels, a change in the insulator's conduction edge over the channel's valence edge was 0.68 eV off (root mean square), where 0.5 was allowed and predicting no change gives 0.70. A change of insulator was 0.69 eV off for electrons, against 0.64, and 0.87 for holes, against 0.92. Without silica, both were about twice as far off as predicting no change. Against internal photoemission, the conduction edges of insulators other than silica lay 0.5 eV too low on silicon, on average, and 0.5 eV too high on germanium. Barriers for holes were 0.7 eV too high on average, and Al₂O₃'s and HfO₂'s on silicon 0.9 to 2.3 eV too high. Nine of the alloy channels weren't compared, SiGe among them. The channel's gap, which the barrier for electrons subtracts, is unchecked, as are the density, the permittivity and the bonds.", "properties": {}}, "caveats": ["The potential feels no long-range field, and it sets where the ions near the interface end up, and so the interface's dipole. Melting eight pairs again in r²SCAN moved their mean barriers by up to 0.7 eV, and the standard errors leave that out.", "A stack has a gap if r²SCAN gives it over 0.3 eV at its one k-point. The others are averaged in, and the mean is unsound if they are the majority.", "By our own rule, a cell is partly crystallised if its cations' strongest Bragg peak is over half a perfect crystal's. Glassy ones have 0.15 to 0.4 of it, and some lie between.", "The hybrid's gaps of these glasses can miss those of real films by about 2 eV either way. Silica's is 9.9 eV against a measured 8.9 (Afanas'ev and Stesmans, 2000)."], "this_stack": {"electron_barrier_ev": 2.541, "hole_barrier_ev": 2.971, "r2scan_gap_at_one_k_point_ev": 1.288}, "mean_of_all_stacks": {"electron_barrier_ev": 1.882, "hole_barrier_ev": 3.63, "percent_with_a_gap": 100.0}, "partly_crystallised": false, "strongest_bragg_peak_of_the_cations": 0.182, "mean_atom_of_the_channel_faces": {"bonds_to_insulator_anions": 2.125, "bonds_to_insulator_cations": 0.25, "bonds_along_the_face": 0.0, "share_with_under_four_bonds": 0.0}, "largest_force_left_ev_angstrom": 0.058, "quench_ps": 14.1, "structure_from_learned_potential": {"lattice_angstrom": [[11.782, 0.0, 0.0], [0.0, 11.782, 0.0], [0.0, 0.0, 34.214]], "sites_fractional": [["Ga", 0.0046, 0.9965, 0.4239], ["In", 0.2127, 0.2296, 0.436], ["Ga", 0.9997, 0.5321, 0.4367], ["In", 0.2974, 0.7883, 0.436], ["Ga", 0.5168, 0.0265, 0.4259], ["In", 0.8025, 0.2925, 0.4273], ["Ga", 0.519, 0.5256, 0.4357], ["In", 0.7683, 0.7959, 0.4221], ["As", 0.1129, 0.387, 0.3932], ["As", 0.3803, 0.1431, 0.3896], ["As", 0.1293, 0.8702, 0.3859], ["As", 0.3919, 0.6328, 0.3912], ["As", 0.6191, 0.3798, 0.3926], ["As", 0.899, 0.1383, 0.3851], ["As", 0.619, 0.8954, 0.3812], ["As", 0.8899, 0.6408, 0.3876], ["Ga", 0.0108, 0.2628, 0.3436], ["In", 0.2566, 0.0068, 0.3448], ["Ga", 0.0087, 0.7546, 0.3433], ["In", 0.2539, 0.5026, 0.3475], ["Ga", 0.5026, 0.2571, 0.346], ["In", 0.7619, 0.0143, 0.3421], ["Ga", 0.5044, 0.7539, 0.3443], ["In", 0.7514, 0.5057, 0.3466], ["As", 0.1151, 0.125, 0.3013], ["As", 0.385, 0.375, 0.3013], ["As", 0.1151, 0.625, 0.3013], ["As", 0.385, 0.875, 0.3013], ["As", 0.6151, 0.125, 0.3013], ["As", 0.885, 0.375, 0.3013], ["As", 0.6151, 0.625, 0.3013], ["As", 0.885, 0.875, 0.3013], ["Ga", 0.0, 0.0, 0.2583], ["In", 0.25, 0.25, 0.2583], ["Ga", 0.0, 0.5, 0.2583], ["In", 0.25, 0.75, 0.2583], ["Ga", 0.5, 0.0, 0.2583], ["In", 0.75, 0.25, 0.2583], ["Ga", 0.5, 0.5, 0.2583], ["In", 0.75, 0.75, 0.2583], ["As", 0.1151, 0.375, 0.2152], ["As", 0.385, 0.125, 0.2152], ["As", 0.1151, 0.875, 0.2152], ["As", 0.385, 0.625, 0.2152], ["As", 0.6151, 0.375, 0.2152], ["As", 0.885, 0.125, 0.2152], ["As", 0.6151, 0.875, 0.2152], ["As", 0.885, 0.625, 0.2152], ["Ga", 0.0, 0.25, 0.1722], ["In", 0.25, 0.0, 0.1722], ["Ga", 0.0, 0.75, 0.1722], ["In", 0.25, 0.5, 0.1722], ["Ga", 0.5, 0.25, 0.1722], ["In", 0.75, 0.0, 0.1722], ["Ga", 0.5, 0.75, 0.1722], ["In", 0.75, 0.5, 0.1722], ["As", 0.1151, 0.125, 0.1291], ["As", 0.385, 0.375, 0.1291], ["As", 0.1151, 0.625, 0.1291], ["As", 0.385, 0.875, 0.1291], ["As", 0.6151, 0.125, 0.1291], ["As", 0.885, 0.375, 0.1291], ["As", 0.6151, 0.625, 0.1291], ["As", 0.885, 0.875, 0.1291], ["Ga", 0.0057, 0.9994, 0.0851], ["In", 0.2553, 0.243, 0.0838], ["Ga", 0.9979, 0.499, 0.0869], ["In", 0.2477, 0.7541, 0.0892], ["Ga", 0.4945, 0.0102, 0.0865], ["In", 0.757, 0.2449, 0.0845], ["Ga", 0.5056, 0.494, 0.0897], ["In", 0.7468, 0.7551, 0.0846], ["As", 0.1105, 0.3746, 0.0412], ["As", 0.3768, 0.1093, 0.0389], ["As", 0.1279, 0.8781, 0.043], ["As", 0.3868, 0.6222, 0.0529], ["As", 0.6148, 0.375, 0.0462], ["As", 0.899, 0.1236, 0.0383], ["As", 0.6194, 0.898, 0.0423], ["As", 0.8852, 0.6238, 0.0437], ["Ga", 0.986, 0.2741, 0.994], ["In", 0.2625, 0.9536, 0.9862], ["Ga", 0.0097, 0.7483, 0.0057], ["In", 0.2289, 0.5341, 0.0105], ["Ga", 0.5071, 0.2375, 0.0047], ["In", 0.7446, 0.0295, 0.993], ["Ga", 0.4933, 0.7575, 0.0145], ["In", 0.7554, 0.4897, 0.0032], ["O", 0.8509, 0.4034, 0.6839], ["O", 0.2125, 0.8448, 0.7589], ["O", 0.5091, 0.6656, 0.9224], ["Ga", 0.8353, 0.0681, 0.8867], ["O", 0.7715, 0.2051, 0.6622], ["Si", 0.7313, 0.4743, 0.9005], ["O", 0.7959, 0.5849, 0.5094], ["Si", 0.4154, 0.9086, 0.6719], ["O", 0.9738, 0.4036, 0.7813], ["O", 0.0562, 0.834, 0.678], ["O", 0.8225, 0.8606, 0.6502], ["Si", 0.2032, 0.1232, 0.5731], ["O", 0.0188, 0.2942, 0.6383], ["Ga", 0.4131, 0.6321, 0.5189], ["O", 0.6895, 0.8126, 0.5936], ["O", 0.9312, 0.4868, 0.6198], ["O", 0.3356, 0.1435, 0.5664], ["Ga", 0.8807, 0.5603, 0.5745], ["O", 0.6421, 0.8908, 0.8691], ["O", 0.1485, 0.7134, 0.5373], ["Ga", 0.2041, 0.0123, 0.7578], ["Ga", 0.1937, 0.7685, 0.6602], ["Si", 0.5106, 0.4715, 0.861], ["Si", 0.152, 0.3149, 0.6219], ["O", 0.7685, 0.2684, 0.4853], ["O", 0.6383, 0.6136, 0.4524], ["O", 0.6031, 0.0758, 0.4663], ["O", 0.9674, 0.0758, 0.6618], ["Ga", 0.1116, 0.6167, 0.9281], ["Ga", 0.6235, 0.1891, 0.74], ["O", 0.8746, 0.6299, 0.6776], ["O", 0.535, 0.9096, 0.5395], ["O", 0.5055, 0.4226, 0.5792], ["O", 0.0848, 0.4672, 0.9236], ["Ga", 0.5121, 0.9459, 0.8477], ["O", 0.3268, 0.5281, 0.9579], ["Ga", 0.0987, 0.1034, 0.9172], ["Si", 0.0027, 0.273, 0.7709], ["Ga", 0.3189, 0.6031, 0.8106], ["O", 0.8084, 0.1102, 0.9378], ["Ga", 0.0507, 0.9875, 0.6931], ["O", 0.8426, 0.9886, 0.7925], ["Ga", 0.851, 0.8404, 0.5925], ["O", 0.5399, 0.8598, 0.6629], ["O", 0.9136, 0.4236, 0.548], ["Ga", 0.1848, 0.195, 0.8358], ["O", 0.995, 0.6146, 0.8359], ["Si", 0.4894, 0.4998, 0.6217], ["Si", 0.8198, 0.1253, 0.8012], ["O", 0.3633, 0.0449, 0.9507], ["O", 0.118, 0.6503, 0.9813], ["O", 0.3443, 0.0697, 0.7621], ["O", 0.0273, 0.9906, 0.7467], ["O", 0.6086, 0.319, 0.715], ["O", 0.0027, 0.8988, 0.5957], ["O", 0.9653, 0.7819, 0.5061], ["O", 0.3659, 0.6766, 0.767], ["O", 0.1044, 0.8746, 0.8799], ["O", 0.1101, 0.0783, 0.4538], ["Ga", 0.4696, 0.2242, 0.8309], ["O", 0.8799, 0.824, 0.737], ["Ga", 0.6568, 0.9801, 0.5586], ["O", 0.7552, 0.1843, 0.7667], ["Ga", 0.2558, 0.3632, 0.7825], ["O", 0.1611, 0.0455, 0.8121], ["O", 0.1617, 0.8487, 0.4766], ["O", 0.4378, 0.5693, 0.8405], ["O", 0.8477, 0.3408, 0.9798], ["O", 0.1079, 0.2984, 0.8693], ["O", 0.3393, 0.5649, 0.5568], ["O", 0.7648, 0.1253, 0.8451], ["O", 0.3372, 0.0231, 0.4971], ["Si", 0.0893, 0.7384, 0.4955], ["Ga", 0.6437, 0.1856, 0.5017], ["Si", 0.9292, 0.9133, 0.7671], ["Si", 0.6872, 0.6554, 0.4943], ["O", 0.9276, 0.7044, 0.5823], ["O", 0.2234, 0.7223, 0.8292], ["O", 0.0915, 0.6313, 0.4651], ["O", 0.3734, 0.8984, 0.8762], ["O", 0.1379, 0.2566, 0.7844], ["Ga", 0.1811, 0.0006, 0.494], ["Ga", 0.365, 0.1731, 0.5148], ["Ga", 0.9208, 0.236, 0.6788], ["O", 0.9298, 0.8293, 0.9707], ["O", 0.0924, 0.6216, 0.7635], ["O", 0.4977, 0.2546, 0.5084], ["Ga", 0.6703, 0.8956, 0.6426], ["O", 0.473, 0.0975, 0.8659], ["O", 0.722, 0.3416, 0.9086], ["O", 0.2422, 0.698, 0.9117], ["O", 0.7086, 0.7637, 0.9287], ["O", 0.6632, 0.4092, 0.529], ["Ga", 0.5061, 0.4032, 0.5241], ["Ga", 0.9267, 0.3277, 0.593], ["O", 0.2107, 0.4856, 0.8158], ["O", 0.4045, 0.0441, 0.6655], ["O", 0.7278, 0.7863, 0.4833], ["O", 0.4489, 0.4359, 0.902], ["O", 0.2421, 0.6859, 0.7043], ["Ga", 0.2617, 0.5543, 0.6021], ["O", 0.6358, 0.5243, 0.8721], ["O", 0.4504, 0.5027, 0.4863], ["Si", 0.6272, 0.6646, 0.9453], ["Ga", 0.7569, 0.159, 0.6056], ["Ga", 0.6239, 0.6796, 0.5809], ["Si", 0.1304, 0.3432, 0.9126], ["Si", 0.9319, 0.5089, 0.6676], ["O", 0.0042, 0.8549, 0.8046], ["O", 0.3646, 0.4993, 0.6391], ["Si", 0.9108, 0.6363, 0.8715], ["O", 0.5825, 0.6615, 0.5276], ["O", 0.7672, 0.3164, 0.5991], ["O", 0.73, 0.5661, 0.5876], ["Ga", 0.1178, 0.7526, 0.7902], ["O", 0.6815, 0.0236, 0.6123], ["O", 0.6091, 0.6707, 0.992], ["O", 0.2622, 0.3337, 0.9267], ["O", 0.1662, 0.6834, 0.6167], ["Ga", 0.9051, 0.7753, 0.6862], ["O", 0.5611, 0.0479, 0.7293], ["Ga", 0.0094, 0.052, 0.6094], ["Si", 0.3135, 0.7652, 0.7371], ["O", 0.0588, 0.5054, 0.6861], ["O", 0.8551, 0.5187, 0.8876], ["O", 0.9861, 0.2351, 0.7266], ["Ga", 0.0761, 0.76, 0.5805], ["Si", 0.7451, 0.8213, 0.8872], ["O", 0.9919, 0.0733, 0.8773], ["O", 0.878, 0.9315, 0.4492], ["Ga", 0.0553, 0.9716, 0.8408], ["O", 0.5372, 0.3577, 0.8376], ["O", 0.4405, 0.8992, 0.4442], ["Ga", 0.4436, 0.9023, 0.4987], ["Ga", 0.6995, 0.3489, 0.6748], ["O", 0.0636, 0.245, 0.9432], ["O", 0.1334, 0.046, 0.5419], ["O", 0.4978, 0.9359, 0.7964], ["O", 0.1912, 0.0446, 0.7028], ["O", 0.5268, 0.1618, 0.7872], ["O", 0.9879, 0.6939, 0.9075], ["Ga", 0.2685, 0.1097, 0.6603], ["O", 0.9104, 0.1568, 0.5881], ["O", 0.2663, 0.4409, 0.7382], ["O", 0.4427, 0.3388, 0.9717], ["Ga", 0.0571, 0.5132, 0.8025], ["O", 0.8094, 0.9316, 0.5468], ["O", 0.8516, 0.91, 0.8973], ["O", 0.7023, 0.5419, 0.9436], ["Ga", 0.9969, 0.8658, 0.9244], ["O", 0.8083, 0.7242, 0.8613], ["O", 0.2569, 0.2554, 0.4912], ["O", 0.3729, 0.7916, 0.98], ["O", 0.2221, 0.1131, 0.8842], ["O", 0.5164, 0.6319, 0.6129], ["Ga", 0.3691, 0.6782, 0.9422], ["O", 0.6392, 0.1792, 0.9814], ["O", 0.1739, 0.0576, 0.6156], ["O", 0.9445, 0.186, 0.8026], ["Ga", 0.8515, 0.8783, 0.4993], ["Ga", 0.2463, 0.8085, 0.8725], ["O", 0.3926, 0.8587, 0.7171], ["O", 0.2417, 0.2587, 0.6514], ["Ga", 0.7463, 0.2517, 0.9496], ["Si", 0.4769, 0.0415, 0.7665], ["O", 0.1, 0.9803, 0.9493], ["O", 0.3125, 0.8531, 0.6467], ["O", 0.1384, 0.2441, 0.58], ["Ga", 0.1678, 0.5449, 0.72], ["O", 0.1596, 0.4425, 0.6079], ["O", 0.6038, 0.4366, 0.6411], ["Si", 0.374, 0.4049, 0.939], ["O", 0.8965, 0.4278, 0.4571], ["O", 0.3707, 0.759, 0.4944], ["Ga", 0.8105, 0.42, 0.5049], ["Ga", 0.6672, 0.4223, 0.5843], ["O", 0.6759, 0.1347, 0.5509], ["Ga", 0.3574, 0.0481, 0.899], ["O", 0.3205, 0.2689, 0.8215]]}, "structure_after_r2scan": {"lattice_angstrom": [[11.782, 0.0, 0.0], [0.0, 11.782, 0.0], [0.0, 0.0, 34.214]], "sites_fractional": [["Ga", 0.9951, 0.9857, 0.4241], ["In", 0.2052, 0.2168, 0.4367], ["Ga", 0.9918, 0.5176, 0.4359], ["In", 0.285, 0.7732, 0.4345], ["Ga", 0.5075, 0.011, 0.4249], ["In", 0.7928, 0.2807, 0.4257], ["Ga", 0.5121, 0.5127, 0.4345], ["In", 0.7612, 0.7833, 0.4227], ["As", 0.1088, 0.3769, 0.3933], ["As", 0.3758, 0.1373, 0.39], ["As", 0.1224, 0.8627, 0.3856], ["As", 0.3887, 0.6249, 0.3899], ["As", 0.6126, 0.3705, 0.3913], ["As", 0.8955, 0.1306, 0.3845], ["As", 0.6151, 0.8849, 0.3809], ["As", 0.8859, 0.6333, 0.3874], ["Ga", 0.0074, 0.2576, 0.3436], ["In", 0.2517, 0.002, 0.3456], ["Ga", 0.0028, 0.7496, 0.3431], ["In", 0.2491, 0.4968, 0.3477], ["Ga", 0.4969, 0.2504, 0.3456], ["In", 0.7565, 0.008, 0.3425], ["Ga", 0.4999, 0.7483, 0.3439], ["In", 0.7464, 0.5006, 0.3469], ["As", 0.1151, 0.125, 0.3013], ["As", 0.385, 0.375, 0.3013], ["As", 0.1151, 0.625, 0.3013], ["As", 0.385, 0.875, 0.3013], ["As", 0.6151, 0.125, 0.3013], ["As", 0.885, 0.375, 0.3013], ["As", 0.6151, 0.625, 0.3013], ["As", 0.885, 0.875, 0.3013], ["Ga", 0.0, 0.0, 0.2583], ["In", 0.25, 0.25, 0.2583], ["Ga", 0.0, 0.5, 0.2583], ["In", 0.25, 0.75, 0.2583], ["Ga", 0.5, 0.0, 0.2583], ["In", 0.75, 0.25, 0.2583], ["Ga", 0.5, 0.5, 0.2583], ["In", 0.75, 0.75, 0.2583], ["As", 0.1151, 0.375, 0.2152], ["As", 0.385, 0.125, 0.2152], ["As", 0.1151, 0.875, 0.2152], ["As", 0.385, 0.625, 0.2152], ["As", 0.6151, 0.375, 0.2152], ["As", 0.885, 0.125, 0.2152], ["As", 0.6151, 0.875, 0.2152], ["As", 0.885, 0.625, 0.2152], ["Ga", 0.0, 0.25, 0.1722], ["In", 0.25, 0.0, 0.1722], ["Ga", 0.0, 0.75, 0.1722], ["In", 0.25, 0.5, 0.1722], ["Ga", 0.5, 0.25, 0.1722], ["In", 0.75, 0.0, 0.1722], ["Ga", 0.5, 0.75, 0.1722], ["In", 0.75, 0.5, 0.1722], ["As", 0.1151, 0.125, 0.1291], ["As", 0.385, 0.375, 0.1291], ["As", 0.1151, 0.625, 0.1291], ["As", 0.385, 0.875, 0.1291], ["As", 0.6151, 0.125, 0.1291], ["As", 0.885, 0.375, 0.1291], ["As", 0.6151, 0.625, 0.1291], ["As", 0.885, 0.875, 0.1291], ["Ga", 0.0036, 0.9992, 0.0846], ["In", 0.2548, 0.2415, 0.0834], ["Ga", 0.9975, 0.4969, 0.0863], ["In", 0.2466, 0.7546, 0.0889], ["Ga", 0.494, 0.0075, 0.0861], ["In", 0.7559, 0.2452, 0.0844], ["Ga", 0.5045, 0.4944, 0.0893], ["In", 0.7461, 0.754, 0.0843], ["As", 0.1048, 0.3675, 0.0402], ["As", 0.3714, 0.1019, 0.0388], ["As", 0.1201, 0.8719, 0.0421], ["As", 0.3808, 0.6178, 0.0521], ["As", 0.6099, 0.371, 0.0453], ["As", 0.8927, 0.1203, 0.0374], ["As", 0.6137, 0.8904, 0.0409], ["As", 0.8783, 0.6164, 0.0434], ["Ga", 0.978, 0.2682, 0.9921], ["In", 0.2519, 0.9441, 0.9852], ["Ga", 0.0026, 0.7378, 0.0052], ["In", 0.2248, 0.5257, 0.0098], ["Ga", 0.4991, 0.2328, 0.0054], ["In", 0.7344, 0.0259, 0.993], ["Ga", 0.4858, 0.7502, 0.0124], ["In", 0.7483, 0.4848, 0.0013], ["O", 0.8279, 0.3796, 0.6821], ["O", 0.1895, 0.8175, 0.7584], ["O", 0.497, 0.6545, 0.9199], ["Ga", 0.8202, 0.0555, 0.886], ["O", 0.7538, 0.1806, 0.66], ["Si", 0.717, 0.4606, 0.8978], ["O", 0.7851, 0.5663, 0.5104], ["Si", 0.3941, 0.8825, 0.6714], ["O", 0.9501, 0.3812, 0.7802], ["O", 0.0346, 0.8073, 0.6774], ["O", 0.803, 0.8377, 0.6503], ["Si", 0.1891, 0.0996, 0.5732], ["O", 0.0003, 0.2701, 0.6372], ["Ga", 0.3986, 0.612, 0.5178], ["O", 0.6733, 0.7875, 0.5933], ["O", 0.9106, 0.4623, 0.6181], ["O", 0.3218, 0.1198, 0.5667], ["Ga", 0.8628, 0.5378, 0.5725], ["O", 0.6287, 0.8754, 0.8683], ["O", 0.1357, 0.6985, 0.5363], ["Ga", 0.1834, 0.985, 0.7572], ["Ga", 0.1726, 0.7426, 0.6595], ["Si", 0.4951, 0.4493, 0.8618], ["Si", 0.134, 0.2914, 0.6215], ["O", 0.7572, 0.2499, 0.483], ["O", 0.6339, 0.5954, 0.4518], ["O", 0.597, 0.0555, 0.4648], ["O", 0.9498, 0.0519, 0.6611], ["Ga", 0.0984, 0.6031, 0.9279], ["Ga", 0.6018, 0.1602, 0.7383], ["O", 0.8503, 0.607, 0.6746], ["O", 0.5229, 0.8869, 0.5374], ["O", 0.4887, 0.4001, 0.5759], ["O", 0.0723, 0.4546, 0.9204], ["Ga", 0.4964, 0.9259, 0.8474], ["O", 0.3152, 0.5181, 0.9557], ["Ga", 0.0836, 0.0917, 0.9154], ["Si", 0.9805, 0.2505, 0.7698], ["Ga", 0.2981, 0.5799, 0.8116], ["O", 0.7982, 0.1015, 0.9369], ["Ga", 0.0296, 0.9605, 0.6926], ["O", 0.8213, 0.9648, 0.7921], ["Ga", 0.8351, 0.8156, 0.5934], ["O", 0.5182, 0.8352, 0.6606], ["O", 0.8996, 0.4, 0.5465], ["Ga", 0.1666, 0.1754, 0.8338], ["O", 0.9796, 0.5999, 0.8333], ["Si", 0.4713, 0.4729, 0.6193], ["Si", 0.7981, 0.1017, 0.8001], ["O", 0.3499, 0.0337, 0.9488], ["O", 0.1077, 0.6365, 0.9808], ["O", 0.3255, 0.0369, 0.761], ["O", 0.0046, 0.9659, 0.7458], ["O", 0.5842, 0.2872, 0.7118], ["O", 0.9866, 0.8752, 0.5955], ["O", 0.9522, 0.7603, 0.5025], ["O", 0.3425, 0.6487, 0.7668], ["O", 0.0879, 0.859, 0.8784], ["O", 0.1036, 0.0654, 0.453], ["Ga", 0.4507, 0.2026, 0.8287], ["O", 0.8597, 0.7974, 0.7372], ["Ga", 0.6429, 0.9567, 0.5576], ["O", 0.7338, 0.1581, 0.7649], ["Ga", 0.2348, 0.3404, 0.7797], ["O", 0.1412, 0.025, 0.8103], ["O", 0.1501, 0.8336, 0.4753], ["O", 0.4104, 0.5424, 0.844], ["O", 0.8403, 0.3358, 0.9774], ["O", 0.093, 0.2819, 0.8673], ["O", 0.3179, 0.5425, 0.5536], ["O", 0.7445, 0.1043, 0.8441], ["O", 0.3272, 0.0058, 0.4958], ["Si", 0.0792, 0.7225, 0.4942], ["Ga", 0.634, 0.1656, 0.5005], ["Si", 0.9079, 0.8885, 0.7671], ["Si", 0.6774, 0.6376, 0.4944], ["O", 0.9116, 0.6816, 0.5803], ["O", 0.2042, 0.7008, 0.8292], ["O", 0.0865, 0.6169, 0.4631], ["O", 0.3568, 0.8804, 0.8753], ["O", 0.1155, 0.2356, 0.7831], ["Ga", 0.1713, 0.9838, 0.4933], ["Ga", 0.3538, 0.1535, 0.5158], ["Ga", 0.9022, 0.2104, 0.6773], ["O", 0.9214, 0.814, 0.9695], ["O", 0.069, 0.5984, 0.7619], ["O", 0.487, 0.2326, 0.5069], ["Ga", 0.6506, 0.8715, 0.6416], ["O", 0.4564, 0.0778, 0.864], ["O", 0.7109, 0.3279, 0.9063], ["O", 0.2275, 0.687, 0.9115], ["O", 0.6983, 0.749, 0.9273], ["O", 0.6499, 0.3891, 0.5265], ["Ga", 0.4933, 0.3827, 0.521], ["Ga", 0.9096, 0.3054, 0.5918], ["O", 0.1897, 0.4628, 0.8131], ["O", 0.3839, 0.0186, 0.6657], ["O", 0.7183, 0.7687, 0.4833], ["O", 0.4538, 0.4134, 0.906], ["O", 0.2209, 0.6597, 0.7033], ["Ga", 0.2437, 0.5294, 0.6], ["O", 0.6216, 0.5057, 0.8682], ["O", 0.4397, 0.4852, 0.4839], ["Si", 0.6144, 0.6514, 0.9432], ["Ga", 0.7411, 0.1341, 0.6038], ["Ga", 0.6077, 0.6548, 0.5805], ["Si", 0.1194, 0.3308, 0.9099], ["Si", 0.9084, 0.4853, 0.6658], ["O", 0.9844, 0.8338, 0.8046], ["O", 0.3461, 0.4701, 0.6362], ["Si", 0.898, 0.6229, 0.8699], ["O", 0.5699, 0.6411, 0.5265], ["O", 0.7503, 0.2907, 0.5962], ["O", 0.7128, 0.5411, 0.5866], ["Ga", 0.0941, 0.726, 0.7911], ["O", 0.6635, 0.9997, 0.6112], ["O", 0.5978, 0.658, 0.9899], ["O", 0.2534, 0.3252, 0.9214], ["O", 0.1483, 0.6577, 0.6156], ["Ga", 0.8835, 0.7497, 0.6864], ["O", 0.5421, 0.0172, 0.7285], ["Ga", 0.9933, 0.0282, 0.6091], ["Si", 0.2907, 0.7379, 0.7368], ["O", 0.0348, 0.4834, 0.6845], ["O", 0.8407, 0.505, 0.8847], ["O", 0.9649, 0.2136, 0.7253], ["Ga", 0.0599, 0.7374, 0.5797], ["Si", 0.7332, 0.8078, 0.886], ["O", 0.9762, 0.0601, 0.8755], ["O", 0.8689, 0.9198, 0.4496], ["Ga", 0.0354, 0.9536, 0.8396], ["O", 0.5154, 0.3365, 0.8371], ["O", 0.4274, 0.8846, 0.442], ["Ga", 0.4313, 0.8828, 0.4969], ["Ga", 0.6789, 0.3222, 0.6732], ["O", 0.0555, 0.2343, 0.9415], ["O", 0.1211, 0.0241, 0.5411], ["O", 0.4816, 0.909, 0.7963], ["O", 0.1699, 0.0181, 0.7025], ["O", 0.5066, 0.1357, 0.7854], ["O", 0.9752, 0.6781, 0.9059], ["Ga", 0.2486, 0.0855, 0.6609], ["O", 0.8951, 0.1317, 0.5869], ["O", 0.2399, 0.4133, 0.7346], ["O", 0.4115, 0.3277, 0.9764], ["Ga", 0.0351, 0.4898, 0.8011], ["O", 0.7961, 0.9081, 0.5475], ["O", 0.8381, 0.8976, 0.8967], ["O", 0.6878, 0.5285, 0.9406], ["Ga", 0.9843, 0.8538, 0.9234], ["O", 0.7969, 0.7124, 0.8596], ["O", 0.2493, 0.2404, 0.4919], ["O", 0.3647, 0.7826, 0.9778], ["O", 0.2067, 0.0962, 0.882], ["O", 0.497, 0.6056, 0.611], ["Ga", 0.3579, 0.6686, 0.9404], ["O", 0.6291, 0.1751, 0.9802], ["O", 0.1572, 0.0335, 0.6152], ["O", 0.9225, 0.1626, 0.801], ["Ga", 0.8419, 0.862, 0.4998], ["Ga", 0.2288, 0.7918, 0.8712], ["O", 0.3718, 0.8288, 0.7162], ["O", 0.2222, 0.2343, 0.6514], ["Ga", 0.7382, 0.2442, 0.9485], ["Si", 0.4582, 0.0126, 0.7659], ["O", 0.0874, 0.9686, 0.9473], ["O", 0.2904, 0.8289, 0.646], ["O", 0.1239, 0.2203, 0.5795], ["Ga", 0.1432, 0.5217, 0.7187], ["O", 0.1407, 0.4186, 0.6067], ["O", 0.5842, 0.408, 0.6387], ["Si", 0.3618, 0.392, 0.9393], ["O", 0.8836, 0.4158, 0.4553], ["O", 0.3611, 0.7386, 0.4919], ["Ga", 0.7983, 0.4, 0.5037], ["Ga", 0.6505, 0.3976, 0.5825], ["O", 0.6648, 0.1108, 0.5491], ["Ga", 0.3409, 0.031, 0.8973], ["O", 0.3023, 0.2449, 0.8173]]}, "definitions": "The barrier for holes is the channel's valence edge less the insulator's, and that for electrons is the insulator's conduction edge less the channel's. By our own rule, the glass's valence edge passes over one filled level for every 20 anions, which in oxides usually puts it 0.2 to 0.7 eV under the highest, and with nitrogen can put it further. Its conduction edge passes over up to as many empty levels that are spread over fewer than ten atoms.", "run_times": ["r²SCAN and HSE06 on the channel's crystal in our DFT code (8 atoms): 279 s on 16 vCPUs (AMD EPYC).", "melt, quench and vibrations of the glass with PET-MAD, 6 runs (122 atoms): 1,129 to 1,487 s each on 4 vCPUs (Intel Xeon).", "r²SCAN relaxation of the glass in our DFT code, 6 runs (122 atoms): 143 to 1,063 s each on 16 vCPUs (AMD EPYC, Intel Xeon).", "levels of the glass in our DFT code, once with HSE06 and twice with dielectric-dependent PBE0, 6 runs (122 atoms): 358 to 1,308 s each on 16 vCPUs (AMD EPYC, Intel Xeon).", "melt and quench of the insulator on the channel with PET-MAD, 10 runs (267 atoms): 806 to 2,492 s each on 16 vCPUs (AMD EPYC, Intel Xeon).", "r²SCAN relaxation of the stack in our DFT code, 10 runs (267 atoms): 362 to 891 s each on 16 vCPUs (AMD EPYC, Intel Xeon)."]}